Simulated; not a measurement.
{"formula": "MgSbF5", "space_group": "P2_1/c", "property": "lattice thermal conductivity", "of": {"temperature_K": 600}, "method": {"name": "the phonons' Boltzmann equation with three-phonon, four-phonon and isotope scattering, and wave-like tunnelling between branches, on forces from r²SCAN", "program": "The DFT code, phono3py 4.13 and FourPhonon 1.3, with our own scripts for the force constants", "known_error": "In our tests near 300 K, some in PBEsol, crystals that were too anharmonic for this method or had imaginary modes came out at 0.3 to 4 times the measured value."}, "notes": ["The crystal is taken as perfectly ordered, and any mixing of its elements on one kind of site, as in a solid solution, would usually lower the conductivity, and greatly if their masses differ widely.", "An element's sites are numbered in the order in which the structure lists them.", "Wavevectors q are in the reciprocal axes of the conventional cell.", "The values leave out spin–orbit coupling.", "The remaining notes are on the crystal's structure and ground state.", "The gap of a halide in r²SCAN is typically 25 to 35% too narrow, by our tests."], "caution": "Some of these results are doubtful; see the notes after them.", "structure": {"cell": {"a": 5.575, "b": 9.967, "c": 8.055, "beta": 121}, "sites": [["Mg", "4e", 0.0299, 0.0255, 0.3115], ["Sb", "4e", 0.4465, 0.723, 0.6707], ["F", "4e", 0.1354, 0.6031, 0.0347], ["F", "4e", 0.1929, 0.6748, 0.391], ["F", "4e", 0.2099, 0.5657, 0.6888], ["F", "4e", 0.3116, 0.0803, 0.8456], ["F", "4e", 0.3418, 0.1532, 0.4399]], "relaxed_in": "r²SCAN", "starting_structure": "a calculated one from the Materials Project"}, "values": {"conductivity_W_per_m_K": null}, "ground_state": {"method": "r²SCAN", "program": "dft", "energy_above_hull_meV_per_atom": 39, "magnetic_order": "none"}, "notes_on_the_results": {"notes": ["The conductivity isn't settled, since at 600 K the calculated widths of its phonons are on average 11.0% of their frequencies, and we trust this perturbation theory only up to 8%. The fitted force constants give no imaginary phonon.", "The solution itself came to 1.32 W/(m K), as a mean over directions. That and the figures below may be far off, and count as no values. In our tests, crystals that were too anharmonic mostly came out at 0.4 to 0.9 times their measured conductivities, but CuI at 4 times. The force constants were fitted to the forces in 70 randomly displaced supercells, with Born charges found by perturbation theory with r²SCAN.", "By direction, the solution came to 1.50 W/(m K) along a, 1.34 along b and 1.29 along c, and its principal values are 1.12, 1.34 and 1.51. The lowest lies 9° from the normal to a and b.", "The heat capacity is 2.90 MJ/(m³ K). In displacements as large as classical thermal motion's, the cubic forces are 27% of the harmonic ones. The strongest bonds set that figure, which says little of a loosely held atom. Over all the modes, most of which carry little heat, the phonons' widths are on average 11.0% of their frequencies. Four-phonon collisions make 24% of the scattering of those that carry the heat.", "Half of the heat is carried by phonons below 48 cm⁻¹, and nine tenths below 254, in a spectrum that reaches 606. Half is carried by free paths of over 3.9 nm, in modes that hold 0.74% of the heat capacity. Half is carried by phonons that are faster than 2.2 km/s, and half by those that live longer than 1.6 ps. These medians follow whichever modes still carry the heat, so more scattering can raise them.", "By frequency, in steps of 50 cm⁻¹ from zero, the shares of the heat are 52, 21, 7, 5, 4, 3, 2 and 1%, with 4% above 400. By branch, counted from the lowest at each wavevector, the first 6 carry 21, 25, 14, 2, 2 and 1%, and the other 78 together 35%.", "These are the 8 modes with the largest shares of the heat on this mesh of 225 wavevectors, each with its number of equivalent wavevectors, its frequency, speed and lifetime, and their joint share: branch 3 at q = (0, 1/5, 0), ×2, 31 cm⁻¹, 4.5 km/s, 5.4 ps, 3.2%; branch 2 at q = (1/9, 0, −1/5), ×2, 30 cm⁻¹, 3.3 km/s, 6.1 ps, 2.6%; branch 2 at q = (0, 1/5, 0), ×2, 24 cm⁻¹, 3.4 km/s, 7.3 ps, 2.5%; branch 3 at q = (1/9, 0, 0), ×2, 33 cm⁻¹, 4.1 km/s, 4.3 ps, 2.5%; branch 2 at q = (1/9, 1/5, −1/5), ×4, 31 cm⁻¹, 2.6 km/s, 5.5 ps, 2.4%; branch 2 at q = (1/9, 0, 0), ×2, 25 cm⁻¹, 3.2 km/s, 6.3 ps, 2.3%; branch 2 at q = (0, 1/5, 1/5), ×4, 32 cm⁻¹, 2.5 km/s, 5.8 ps, 2.2%; branch 2 at q = (1/9, 1/5, 0), ×4, 27 cm⁻¹, 2.7 km/s, 5.3 ps, 2.2%. The modes nearest Γ also stand for the longer waves that the mesh misses, so their shares, and those of the lowest frequencies, depend on the mesh. The four-phonon rates are sampled at random, so the lifetime and share of a mode that is scattered mostly that way can be far off.", "It would be 15% higher without four-phonon scattering, the same with one isotope of each element, and the same by relaxation times, which treat every collision as resisting the flow. Tunnelling between modes gives 62% of it, or 0.82 W/(m K), which is left out of the shares of the heat above. Our own correction for the longest sound waves, which phono3py's mesh samples poorly, gives 6% of the conductivity. In grains of 100 nm, whose walls scatter every phonon, it is 1.28 W/(m K), or 97% as much. That includes 0.82 W/(m K) of tunnelling, which was calculated again with the walls' scattering added to the modes' widths. Of the heat in those grains, tunnelling aside, half is carried below 52 cm⁻¹ and nine tenths below 268, and the lowest three branches carry 56%. With tunnelling, the conductivity within such a grain is 1.45 W/(m K) along a, 1.30 along b and 1.25 along c. Tunnelling isn't calculated again for the mean values without four-phonon scattering and with one isotope of each element, but is held at 0.82 W/(m K).", "By the fitted force constants, the lowest optical mode at Γ is 46 cm⁻¹, with 98% of its kinetic energy on F (33% on F3 and 32% on F4); and the lowest mode of the waves that double the cell, at q = (0, 1/2, 0), is 44 cm⁻¹, with 46% of its kinetic energy on F (15% on F4) and 45% on Sb. A mode can be low because its atoms are heavy, so these shares needn't show which atom is held most loosely.", "At 600 K its phonons are strongly damped. Heat then also shifts their frequencies, which is left out, and can change the value by a third or more.", "A separate calculation of its harmonic spectrum, by frozen waves, found no imaginary mode at its own wavevectors.", "The remaining notes are on the crystal's structure and ground state.", "Learned potentials relaxed some other structures of this formula and put them higher, and DFT didn't calculate them, so one may still be lower."]}, "run_times": {"this_property": ["Drawing of randomly displaced supercells: 7 s on 4 vCPUs (Intel Xeon).", "r²SCAN single point, 51 runs: from 12 s (84 atoms, 3 k-points) to 2.5 min (140 atoms, 6 k-points) on 4 vCPUs, summing to 42 min.", "r²SCAN single point, 20 runs: from 6 s (84 atoms, 3 k-points) to 38 s (140 atoms, 4 k-points) on 16 vCPUs, summing to 6.4 min.", "r²SCAN single point, 3 runs (140 atoms, 4 k-points): 3 s each on one H100 GPU, summing to 10 s.", "r²SCAN DFPT permittivity and Born charges with their ground state (28 atoms, 24 k-points, further k-points of its own for the field's response): 4 s on one H100 GPU.", "phono3py and FourPhonon, phonon Boltzmann transport with three-phonon scattering and randomly sampled four-phonon processes, after a fit of force constants to given forces (28 atoms, 225 three-phonon q-points): 9.2 min on 16 vCPUs (AMD EPYC).", "Together these used 6.9 vCPU-hours and 14 s of an H100."]}}